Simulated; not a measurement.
{"formula": "La2Pt7", "space_group": "R-3m", "property": "optical response and colour of a metal", "method": {"name": "r²SCAN", "program": "our DFT code", "known_error": "In our tests on 21 metals, its reflectance near 633 nm missed the measured one by 4 percentage points in the median, but by 19 to 28 in copper, TiN and AuAl₂, and in an earlier test by 38 in VN."}, "notes": ["The spectrum is that of independent particles, without local fields or spin–orbit coupling. The free electrons' damping isn't calculated, but taken as 0.1 eV. The transitions between bands are smeared by 0.1 eV, and their lifetimes, which would smooth peaks and dips, are left out.", "A reflectance is a flat surface's at normal incidence, and the colour is that of its mirror reflection in daylight. They and ε are means over polarisations. The film is free-standing and has that mean ε, and the sunlight is AM1.5G. The sphere is far smaller than the wavelength, and a value for a range is a mean over photon energy.", "r²SCAN misplaces the f levels of La, so the transitions from or to them are unreliable.", "The lowest plasmon is taken as the first energy at which ε₁ rises through zero with an ε₂ under 2, or under 5 if that zero is sharp."], "values": {"unscreened_plasma_energy_of_free_electrons_eV": 2.54, "least_unscreened_plasma_energy_over_polarisations_eV": 2.38, "polarisation_of_plasmon_and_onset": "none, as they are those of the mean ε", "lowest_plasmon_eV": null, "interband_onset_eV": null, "reflectance_percent": {"450 nm": 56, "550 nm": 60, "633 nm": 62, "650 nm": 62}, "permittivity_at_633_nm": {"ε1": -4.2, "ε2": 27}, "interband_ε2": {"0.5 eV": 87, "0.75 eV": 51, "1 eV": 40, "1.25 eV": 34, "1.5 eV": 34, "2 eV": 26, "3 eV": 15, "5 eV": 7.9}, "plasmonic_quality_−ε1/ε2_at_633_nm": 0.16, "colour_CIELAB": {"L*": 82, "a*": 0, "b*": 3, "C*": 3}, "sunlight_absorbed_by_an_opaque_piece_percent": 39, "daylight_through_a_10_nm_film_percent": 19, "width_of_hyperbolic_range_eV": 0.0, "absorption_of_a_small_sphere_in_water_um2_per_um3": {"400 to 700 nm": 13, "700 to 1350 nm": 4.1}, "mean_interband_ε2_from_800_to_2500_nm": 45}, "structure": {"cell": {"a": 5.462, "c": 39.988}, "sites": [["La", "6c", 0, 0, 0.3528], ["La", "6c", 0, 0, 0.45], ["Pt", "3a", 0, 0, 0], ["Pt", "6c", 0, 0, 0.1117], ["Pt", "6c", 0, 0, 0.222], ["Pt", "9d", 0.5, 0, 0.5], ["Pt", "18h", 0.1651, 0.8349, 0.7226]], "relaxed_in": "r²SCAN", "starting_structure": "a calculated one from the Alexandria database"}, "ground_state": {"method": "r²SCAN", "program": "our DFT code", "energy_above_hull_meV_per_atom": 0, "magnetic_order": "none"}, "notes_on_the_results": {"notes": ["The free electrons' plasma energy is 2.54 eV (2.6 across c and 2.4 along c). The mean ε₁ first rises through zero at 1.15 eV, but with an ε₂ of 35 that is too damped to count as a plasmon. The mean ε has no plasmon up to 24 eV.", "The mean ε₂ of the transitions between bands is already over 1 at 0.3 eV, the lowest energy that is looked at, so no onset is given.", "At 633 nm, by axis, ε is 2.5 + 27i across c and −18 + 26i along c. Depending on the polarisation, it reflects 57% across c and 72% along c, a contrast of 15 points.", "The absorption of a small sphere of it in water has no strong, clear peak between 0.5 and 5 eV, but rises to 65 μm² per μm³ by 5 eV. The sphere's plasmon needs ε₁ near −3.5 and a small ε₂.", "From 0.87 eV to 2.53 eV, ε₁ is negative for one polarisation and positive for another. But to count as hyperbolic it has to be larger in size than ε₂ in both, and no such range is 0.05 eV wide. Within that stretch it comes nearest at 1.57 eV, where ε is 6.6 + 28i across c and −11 + 46i along c.", "The remaining notes are on the crystal's structure and ground state.", "An estimate puts this formula's other structure higher. It rests on a stored DFT result in VASP's r²SCAN, shifted by a fit to the scale of our DFT code's r²SCAN. Only the shift depends on a structure that a learned potential relaxed."]}, "run_times": {"this_property": ["Our DFT code, r²SCAN single point with independent-particle optics (18 atoms, 242 k-points, 121-point k-mesh for the optics, 367 bands, k·p interpolation between the k-points): 62 s on 16 vCPUs (AMD EPYC)."]}}